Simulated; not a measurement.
{"formula": "TiNi6In", "space_group": "P-6m2", "property": "orbital make-up of the electronic states", "method": {"name": "r²SCAN, with Löwdin's projections of the states", "program": "our DFT code", "known_error": "In our tests on 61 crystals, our DFT code and VASP agreed within 0.05 eV on a centre and 1 point on a share nine times in ten, but another choice of orbitals often changes a share by 10 to 60% of itself, and typically moves a centre by 0.1 eV, or by 0.3 for an early metal's d and 0.7 for a metal's p."}, "notes": ["Our DFT code projects the states on free atoms' orbitals, made orthogonal by Löwdin's method, and our own script averages over energy, so counts and shares are approximate.", "A shell's centre is the mean energy of the middle 80% of its filled states, over all its element's atoms, and its marks are the means around their 10% and 90% points. Its count includes its share of the bonds, so a formally empty shell has one too.", "Energies are from the Fermi level, and states are counted down to −12 eV, or −17 for Ti 3d, In 5s and In 5p. A shell may have gaps between its marks, so its centre is a mean and needn't be a level. Weight in a distant band can pull a mark far out, and the centre too.", "Densities of states are of both spins, and are converged to about 5%, except beside narrow peaks and in dips. Those at the Fermi level are averaged over about 0.1 eV, so beside a steep edge they take in its tail.", "The rest of the states lies in shells that aren't named, such as most elements' outer s, or in no orbital, as between the atoms. Most metals' empty p shells aren't projected on, so their neighbours' counts and shares take in part of that weight.", "These states are calculated without spin–orbit coupling, which would split In 5p."], "caution": "The crystal's structure or ground state is in some doubt; see the notes after the results.", "structure": {"cell": {"a": 5.179, "c": 4.141}, "sites": [["Ti", "1a", 0, 0, 0], ["Ni", "3j", 0.509, 0.491, 0], ["Ni", "3k", 0.8289, 0.1711, 0.5], ["In", "1d", "1/3", "2/3", 0.5]], "relaxed_in": "r²SCAN", "starting_structure": "a calculated one from the Alexandria database"}, "values": {"filled_shells": {"Ti 3d": {"electrons_per_atom": 2.9, "centre_eV": -2.46, "lower_mark_eV": -4.4, "upper_mark_eV": -0.7}, "Ni 3d": {"electrons_per_atom": 8.9, "centre_eV": -1.88, "lower_mark_eV": -3.5, "upper_mark_eV": -0.6}, "In 5s": {"electrons_per_atom": 1.2, "centre_eV": -7.16, "lower_mark_eV": -9.0, "upper_mark_eV": -3.3}, "In 5p": {"electrons_per_atom": 2.7, "centre_eV": -4.08, "lower_mark_eV": -6.4, "upper_mark_eV": -1.4}}, "states_at_the_fermi_level_per_eV_per_atom": 0.67, "mean_states_per_eV_per_atom_in_ranges_from_the_fermi_level": {"−1.5 to 0 eV": 1.99, "−0.3 to 0 eV": 1.06, "0 to 0.3 eV": 0.44, "0 to 1.5 eV": 0.62}, "shares_at_the_fermi_level_percent": {"Ni 3d": 78, "Ti 3d": 8, "In 5p": 4, "In 5s": 1, "the rest": 10}, "states_at_the_fermi_level_per_eV_per_atom_of_its_element": {"Ti 3d": 0.41, "Ni 3d": 0.69, "In 5s": 0.029, "In 5p": 0.22}}, "ground_state": {"method": "r²SCAN", "program": "our DFT code", "energy_above_hull_meV_per_atom": 85, "magnetic_order": "antiferromagnetic", "kind_of_order_is_decided_in_this_method": false}, "notes_on_the_results": {"notes": ["Within 1.5 eV of the Fermi level the density of states, per eV and atom and averaged over about 0.1 eV, is highest (3.10) at −0.95 eV. It stays above half of that from −2.23 to −0.68 eV, which reaches beyond those 1.5 eV. Within 1.5 eV of the Fermi level it is lowest (0.38) at +0.20 eV.", "The remaining notes are on the crystal's structure and ground state.", "Another structure of this formula, one built by analogy with a form of TiNi₆Al, in space group P4/mmm, lies 60 meV per atom below the crystal.", "The magnetic order is undecided, since the lowest states are too close to rank with confidence. Only some starts reach its moments, and DFT often gives such a metal moments that the real one lacks, so this one's may not be real."]}, "run_times": {"this_property": ["Our DFT code, r²SCAN single point with density of states (16 atoms, 252 k-points, 1,664-point k-mesh for the density of states, spin-polarised): 4.5 min on 16 vCPUs (Intel Xeon)."]}}